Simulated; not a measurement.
{"step": "cyclo[CH2CH2CH2CH2CH2]* → cyclo[CH2CH2CH2CH2CH]* + H*", "face": "tetragonal MoSi₂(110)", "about": "Part of a network of reactions for the thermal atomic layer deposition of MoSi2 on itself. The slab was cut from the crystal at rev-vdW-DF2's lattice (a = 3.215, c = 7.867 Å), and is 6.8 Å thick, with its lowest 50% of atoms held and Mo and Si outermost. In rev-vdW-DF2 its surface energy is 8% above that of the lowest face that was tried, (112), at chemical potentials midway between those of the film's equilibria with its two neighbouring solids. In rev-vdW-DF2's tests of this slab with Cl, CO and an adatom, a finer k-mesh than the energies' moved an energy of adsorption by up to 0.005 eV (0.2%), a wider cell (where the site was the same) by 0.007 eV (0.3%), and more held layers by 0.04 eV (2.1%), where the percentages are of those energies' mean size. The film is taken to be this form of the crystal, though it may grow in another, or be amorphous.", "method": "Plane-wave PAW DFT in our DFT code. rev-vdW-DF2 made the structures and vibrations, from starts that learned potentials proposed, and r²SCAN+rVV10, optB88-vdW and RPBE are single points on those structures. optB88-vdW is close kin to rev-vdW-DF2, so their agreement shows little, and RPBE has no dispersion, so it binds large fragments too weakly. A star marks what is adsorbed. Each fragment is alone in its cell on a clean face, where a film that grows is crowded and rough. Energies are electronic, with no zero-point energy unless they say so. The slab is Mo28Si56, with its lowest 42 atoms held, in a cell of 1.25 nm² by 25 Å, with a dipole correction. Its k-mesh is 2×2 shifted for structures and 3×3 for energies, which are extrapolated from a Gaussian smearing of 0.2 eV. Each energy had a search for lower electronic states. rev-vdW-DF2's also tested for a magnet, and the other methods have spin only where it found one. Wavenumbers are with the slab held still, so by the reduced mass the stretch of a bond to one of its atoms is too low, by up to about half where that atom is much the lighter. Reactants and products are each at their lowest found, and apart, from runs that aren't among those timed here. Free molecules and solids were relaxed in rev-vdW-DF2 too, in cells and meshes of their own, and each method has one cutoff for them and the slab. Atoms count as bonded within 1.22 times the sum of their covalent radii plus 0.1 Å, and hollows of different stacking aren't told apart.", "search": "The learned potential PET-MAD began 18 scans and 40 guesses with the bonds half made, and refined the lowest, which it also tried at 24 other places. Another learned potential climbed from 32 copies of the lowest tops. DFT tried 4 of the lowest paths, and a lower one may exist. Moves between sites and conformers are taken to be faster than the step. One calculator jumped between all these structures, which is the likely cause of any warning on its trajectory's energy.", "known_errors": ["Against 15 barriers of small molecules on Ru, Rh, Ir and NiAl, derived from measurements (three are those of functionals that match molecular beams, one of them RPBE), the mean absolute error was 0.41 eV (46% of the mean size) in rev-vdW-DF2, 0.50 (55%) in r²SCAN+rVV10, 0.35 (39%) in optB88-vdW and 0.16 (18%) in RPBE. On average rev-vdW-DF2 put the 7 from the gas 0.56 eV (77%) too low, the 5 splittings on the surface 0.29 eV (31%) too low and the 3 recombinations 0.28 eV (22%) too high. In rev-vdW-DF2, 29 differences between them of over 0.2 eV (0.87 on average) were 58% off, and 86% had the right sign. So rev-vdW-DF2 missed our pass mark (0.2 eV and 25%, with differences under 50% off and 85% right in sign). RPBE met it. Trends between faces are barely tested. No measured case had a halogen, a precursor or a large ligand, or was on Mo or a silicide.", "A random 162 steps were searched again on PET-MAD alone, about three times as hard and from another seed. In rev-vdW-DF2 its top was over 0.1 eV lower (about 14% of a typical barrier) in 24, and that much higher in 11. Only 10 of the lower ones were converged saddles that lead to the products, and those were at most 0.5 eV lower.", "As a test of the program alone, VASP made r²SCAN+rVV10 single points on the same structures for 1099 steps of smaller fragments without spin. Its barriers differed from our DFT code's by a mean 0.004 eV (0.6% of their mean size), and by at most 0.03."], "outcome": "The top is a saddle that was converged on DFT's forces, with a negative curvature along its mode. DFT relaxations from its two sides gave the structures before and after it. Those could stop at 0.05 eV/Å, so either may be a shelf and no true minimum.", "top_above_the_reactants_eV": {"rev-vdW-DF2": 0.97, "r²SCAN+rVV10": 1.06, "optB88-vdW": 1.05, "RPBE": 1.27, "range": "0.30 eV, 28% of their mean size (0.09 eV without RPBE)"}, "top_above_the_free_molecule_eV": {"rev-vdW-DF2": 0.34, "r²SCAN+rVV10": 0.4, "optB88-vdW": 0.35, "RPBE": 1.47, "range": "1.13 eV, 177% of their mean size (0.06 eV without RPBE)", "signs": "agree"}, "reaction_energy_eV": {"rev-vdW-DF2": 0.34, "r²SCAN+rVV10": 0.4, "optB88-vdW": 0.36, "RPBE": 0.69, "range": "0.35 eV, 78% of their mean size (0.06 eV without RPBE)", "signs": "agree"}, "rates": {"about": "By transition-state theory, at kT/h over the highest in free energy of the top and the two sides, with no tunnelling, diffusion or count of equivalent paths. Where two fragments meet, a constant is per site, and is to be multiplied by both coverages. The adsorbate's atoms vibrate harmonically on a rigid slab, with imaginary modes and those under 50 cm⁻¹ raised to that, which understates the entropy of what is loosely bound.", "°C": [200, 300, 400], "forward": {"rev-vdW-DF2_zero_point_change_to_the_top_eV": -0.15, "rev-vdW-DF2_prefactor_over_the_top_at_300_°C_per_s": "8.0e+11", "log10_rate_constant_per_s": {"rev-vdW-DF2": [3.1, 4.7, 5.8], "r²SCAN+rVV10": [2.1, 3.9, 5.1], "optB88-vdW": [2.2, 4.0, 5.2], "RPBE": [-0.2, 2.0, 3.5], "range": [3.3, 2.7, 2.3], "range_without_RPBE": [1.0, 0.8, 0.7]}}, "backward": {"rev-vdW-DF2_zero_point_change_to_the_top_eV": 0.04, "rev-vdW-DF2_prefactor_over_the_top_at_300_°C_per_s": "7.3e+12", "log10_rate_constant_per_s": {"rev-vdW-DF2": [5.8, 7.1, 7.9], "r²SCAN+rVV10": [5.5, 6.8, 7.7], "optB88-vdW": [5.1, 6.5, 7.4], "RPBE": [6.3, 7.5, 8.3], "range": [1.2, 1.0, 0.9], "range_without_RPBE": [0.7, 0.6, 0.5]}}, "from_the_gas": {"about": "Of an ideal gas that is trapped at every collision, and then either leaves or takes this step, on 15 sites a nm².", "collisions_per_site_and_s_at_10_Pa": [9600.0, 8800.0, 8100.0], "log10_chance_per_collision": {"rev-vdW-DF2": [-6.7, -6.1, -5.7], "r²SCAN+rVV10": [-7.3, -6.6, -6.1], "optB88-vdW": [-6.8, -6.2, -5.8], "RPBE": [-18.6, -16.0, -14.1], "range": [11.9, 9.9, 8.4], "range_without_RPBE": [0.6, 0.5, 0.4]}}}, "in_rev-vdW-DF2": {"apart": {"cyclo[CH2CH2CH2CH2CH2]*": "H to 1 Mo", "cyclo[CH2CH2CH2CH2CH]*": "C to 1 Si", "H*": "H to 1 Mo"}, "along_the_path": {"before": {"eV_against_the_top_on_the_structures_mesh": -0.96, "parting_C10–H12_Å": 1.13, "bonded": "H to 1 Mo"}, "top": {"eV_against_the_top_on_the_structures_mesh": 0.0, "parting_C10–H12_Å": 1.8, "bonded": "C to 1 Mo; H to 1 Mo and 1 Si"}, "after": {"eV_against_the_top_on_the_structures_mesh": -0.06, "parting_C10–H12_Å": 2.23, "bonded": "C to 1 Mo; H to 1 Mo and 1 Si"}}, "at_the_top": {"bonds_to_the_slab_Å": {"C10–Mo(s)": [2.46], "H12–Mo(s)": [1.77], "H12–Si(s)": [1.86]}, "own_bonds_Å": {"C1–C4": 1.55, "C4–C7": 1.54, "C7–C10": 1.53, "C1–C13": 1.54, "C10–C13": 1.53}, "bader_charge_e": -0.52, "bader_charges_e": {"C1": 0.02, "C4": 0.02, "C7": 0.03, "C10": -0.2, "C13": 0.04}, "work_function_eV": {"clean": 4.45, "with_it": 4.24}, "d_band_centre_of_the_bonded_atoms_when_clean_eV": -0.11, "largest_move_of_a_slab_atom_Å": 0.1, "wavenumbers_cm-1": "494i 40 63 68 139 170 215 224 386 585 617 649 758 792 869 874 878 906 989 997 1030 1043 1124 1137 1165 1176 1231 1255 1256 1289 1290 1418 1428 1431 1450 1712 2870 2887 2890 2898 2927 2952 2978 2995 3002", "structure_Å": "C1 0.00 0.00 3.51; H2 -0.57 0.03 4.45; H3 -0.73 -0.27 2.72; C4 1.17 -1.02 3.55; H5 1.27 -1.50 4.53; H6 0.99 -1.84 2.82; C7 2.44 -0.22 3.17; H8 2.97 0.09 4.08; H9 3.16 -0.83 2.59; C10 1.94 1.03 2.44; H11 2.66 1.85 2.49; H12 1.07 0.00 1.24; C13 0.65 1.36 3.20; H14 0.92 1.87 4.14; H15 -0.03 2.05 2.67; Mo(s) 1.80 1.02 -0.02; Si(s) 0.11 -0.98 -0.02"}}, "notes": ["In RPBE the reactant lies above the free molecule at this structure, so that method's rates here mean little.", "No barrier was sought between the gas and its adsorbed state."], "run_times": ["a search for a fragment's poses with the learned potential PET-MAD (99 atoms): 1,025 s on 16 vCPUs (Intel Xeon).", "a search for a step's saddles with the learned potential PET-MAD (99 atoms): 438 s on 16 vCPUs (Intel Xeon).", "rev-vdW-DF2 search for a saddle and its ends in our DFT code, with the learned potential PET-MAD choosing the steps, 2 runs (99 atoms): 913 to 1,906 s each on 16 vCPUs (Intel Xeon).", "rev-vdW-DF2 relaxation of a slab in our DFT code (84 atoms): 23 s on 16 vCPUs (AMD EPYC).", "rev-vdW-DF2 single point on a slab in our DFT code, with a search for lower electronic states, 3 runs (84 to 99 atoms): 23 to 313 s each on 16 vCPUs (AMD EPYC, Intel Xeon).", "r²SCAN+rVV10 single point on a slab in our DFT code, with a search for lower electronic states, 2 runs (84 to 99 atoms): 89 to 220 s each on 16 vCPUs (AMD EPYC, Intel Xeon).", "optB88-vdW single point on a slab in our DFT code, with a search for lower electronic states, 2 runs (84 to 99 atoms): 34 to 68 s each on 16 vCPUs (AMD EPYC, Intel Xeon).", "RPBE single point on a slab in our DFT code, with a search for lower electronic states, 2 runs (84 to 99 atoms): 37 to 47 s each on 16 vCPUs (AMD EPYC, Intel Xeon).", "searches for saddles and their ends with a learned potential, and not DFT (99 atoms): 27 s on one shared H100.", "rev-vdW-DF2 force constants of an adsorbate by finite differences in our DFT code, 3 runs (99 atoms): 695 to 865 s each on 16 vCPUs (Intel Xeon)."]}